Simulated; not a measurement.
{"series": "β-Hydride elimination from tBu in Zn(tBu)Z, in the gas", "what_changes": "the ligand Z, which stays", "about": "These values are gathered from the members' own records, and the series may have further members that aren't given here. A pair of members is compared in the methods that have both. The methods disagree on it if two put it in opposite orders, each by more than any stated margin, and it's otherwise too close to tell if one is within that margin. Signs are counted likewise. A percentage is null where the mean size is within the margin. Agreement between methods doesn't show that they're right.", "quantities": [{"quantity": "the reaction's enthalpy at 298 K, in kJ/mol", "methods_and_checks": ["Single points, in Gaussian bases, on PBE0-D3(BJ) structures, with shared vibrational and spin–orbit terms. CCSD(T) is in a triple-zeta basis, with MP2's correction to quadruple zeta. A member may never have been made. The check that follows covers only the members that are marked as within it. On 16 measured enthalpies of reductive elimination (of H2, CH4, SiH4 or a halogen, mostly from groups 13 and 14), ωB97M-V is off by a mean of 11 kJ/mol (3.7%), and passes the marks that were set beforehand."], "members": [{"member": "ZnH(tBu) (Z = H)", "ωB97M-V": 67.3, "PBE0-D3(BJ)": 79.1, "r²SCAN-D4": 73.1, "ωB97M(2)": 75.0, "CCSD(T)": 81.8}, {"member": "ZnMe(tBu) (Z = Me)", "ωB97M-V": 65.6, "PBE0-D3(BJ)": 77.2, "r²SCAN-D4": 71.0, "ωB97M(2)": 73.5, "CCSD(T)": 79.2}, {"member": "Zn(tBu)2 (Z = tBu, tert-butyl)", "ωB97M-V": 67.7, "PBE0-D3(BJ)": 79.3, "r²SCAN-D4": 73.4, "ωB97M(2)": 75.1, "CCSD(T)": 81.5}, {"member": "Zn(tBu)Cl (Z = Cl)", "ωB97M-V": 71.3, "PBE0-D3(BJ)": 84.1, "r²SCAN-D4": 77.3, "ωB97M(2)": 79.8, "CCSD(T)": 87.7}], "agreement": {"margin": 4.0, "all methods": {"on_each_member's_sign": {"agree": 4, "disagree": 0}, "on_each_pair's_order": {"agree": 1, "disagree": 0, "too_close_to_tell": 5}}, "PBE0-D3(BJ) against ωB97M-V": {"on_each_member's_sign": {"agree": 4, "disagree": 0}, "on_each_pair's_order": {"agree": 1, "disagree": 0, "too_close_to_tell": 5}, "mean_difference": 11.9, "mean_absolute_difference_as_percent_of_the_mean_size": 17.6, "mean_absolute_difference_in_changes_between_members_as_percent_of_their_mean_size": null}, "r²SCAN-D4 against ωB97M-V": {"on_each_member's_sign": {"agree": 4, "disagree": 0}, "on_each_pair's_order": {"agree": 1, "disagree": 0, "too_close_to_tell": 5}, "mean_difference": 5.73, "mean_absolute_difference_as_percent_of_the_mean_size": 8.4, "mean_absolute_difference_in_changes_between_members_as_percent_of_their_mean_size": null}, "ωB97M(2) against ωB97M-V": {"on_each_member's_sign": {"agree": 4, "disagree": 0}, "on_each_pair's_order": {"agree": 1, "disagree": 0, "too_close_to_tell": 5}, "mean_difference": 7.88, "mean_absolute_difference_as_percent_of_the_mean_size": 11.6, "mean_absolute_difference_in_changes_between_members_as_percent_of_their_mean_size": null}, "CCSD(T) against ωB97M-V": {"on_each_member's_sign": {"agree": 4, "disagree": 0}, "on_each_pair's_order": {"agree": 1, "disagree": 0, "too_close_to_tell": 5}, "mean_difference": 14.6, "mean_absolute_difference_as_percent_of_the_mean_size": 21.4, "mean_absolute_difference_in_changes_between_members_as_percent_of_their_mean_size": null}}}, {"quantity": "the saddle point's enthalpy over the separate reactants at 298 K, in kJ/mol", "methods_and_checks": ["Single points, in Gaussian bases, on PBE0-D3(BJ) structures, with shared vibrational and spin–orbit terms. CCSD(T) is in a triple-zeta basis, with MP2's correction to quadruple zeta. A member may never have been made. The check that follows covers only the members that are marked as within it. A check on 9 measured activation energies (of β-hydride elimination from alkyls of B, Al and Ga, and of the decay of SiH4, Si2H6 and GeH4) missed its marks, as only 5 gave a saddle in PBE0. With ωB97M-V added for such saddles, 9 of the same cases give one, and ωB97M-V is off by a mean of 10 kJ/mol (6.3%), and most on Si2H6, whose saddle lies under its products. Its changes between like molecules are 83% off, and too few are clear for a verdict."], "members": [{"member": "ZnH(tBu) (Z = H)", "ωB97M-V": 187.5, "PBE0-D3(BJ)": 181.1, "r²SCAN-D4": 168.2, "ωB97M(2)": 189.7, "CCSD(T)": 185.7}, {"member": "ZnMe(tBu) (Z = Me)", "ωB97M-V": 195.9, "PBE0-D3(BJ)": 189.0, "r²SCAN-D4": 177.9, "ωB97M(2)": 198.4, "CCSD(T)": 195.8}, {"member": "Zn(tBu)2 (Z = tBu, tert-butyl)", "ωB97M-V": 187.9, "PBE0-D3(BJ)": 181.7, "r²SCAN-D4": 169.9, "ωB97M(2)": 190.5, "CCSD(T)": 188.2}, {"member": "Zn(tBu)Cl (Z = Cl)", "ωB97M-V": 220.3, "PBE0-D3(BJ)": 215.2, "r²SCAN-D4": 207.2, "ωB97M(2)": 223.7, "CCSD(T)": 219.5}], "agreement": {"margin": 4.0, "all methods": {"on_each_member's_sign": {"agree": 4, "disagree": 0}, "on_each_pair's_order": {"agree": 5, "disagree": 0, "too_close_to_tell": 1}}, "PBE0-D3(BJ) against ωB97M-V": {"on_each_member's_sign": {"agree": 4, "disagree": 0}, "on_each_pair's_order": {"agree": 5, "disagree": 0, "too_close_to_tell": 1}, "mean_difference": -6.15, "mean_absolute_difference_as_percent_of_the_mean_size": 3.1, "mean_absolute_difference_in_changes_between_members_as_percent_of_their_mean_size": 5.3}, "r²SCAN-D4 against ωB97M-V": {"on_each_member's_sign": {"agree": 4, "disagree": 0}, "on_each_pair's_order": {"agree": 5, "disagree": 0, "too_close_to_tell": 1}, "mean_difference": -17.1, "mean_absolute_difference_as_percent_of_the_mean_size": 8.6, "mean_absolute_difference_in_changes_between_members_as_percent_of_their_mean_size": 17.5}, "ωB97M(2) against ωB97M-V": {"on_each_member's_sign": {"agree": 4, "disagree": 0}, "on_each_pair's_order": {"agree": 5, "disagree": 0, "too_close_to_tell": 1}, "mean_difference": 2.67, "mean_absolute_difference_as_percent_of_the_mean_size": 1.4, "mean_absolute_difference_in_changes_between_members_as_percent_of_their_mean_size": 3.5}, "CCSD(T) against ωB97M-V": {"on_each_member's_sign": {"agree": 4, "disagree": 0}, "on_each_pair's_order": {"agree": 5, "disagree": 0, "too_close_to_tell": 1}, "mean_difference": -0.6, "mean_absolute_difference_as_percent_of_the_mean_size": 0.4, "mean_absolute_difference_in_changes_between_members_as_percent_of_their_mean_size": 6.6}}}]}